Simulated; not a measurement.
{"formula": "ZnO", "space_group": "P6_3mc", "property": "self-trapping of a carrier as a small polaron", "of": {"carrier": "hole"}, "method": {"name": "r²SCAN supercell at one k-point, searched from several distortions in PBEsol, with the carrier's self-interaction avoided by taking its energy from an orbital of the distorted, neutral cell and its forces from a run with a twentieth of it", "program": "VASP 6.6.1, with our DFT code for the permittivities", "known_error": "In 34 cases in oxides and halides, of which only three were free holes, it agreed with measurement on whether a carrier traps itself."}, "notes": ["A starting distortion around a single atom was calculated for O and Zn. The valence-band top is mixed with Zn's 3d levels, which r²SCAN puts too high. That favours a free hole, so a hole that would trap itself may have been missed.", "The remaining notes are on the crystal's structure and ground state.", "The gap of an oxide of Zn, Cd, In or tetravalent Sn in r²SCAN is often half the real one."], "values": {"trapping_energy_eV": 0.0}, "structure": {"cell": {"a": 3.235, "c": 5.212}, "sites": [["Zn", "2b", "1/3", "2/3", 0], ["O", "2b", "1/3", "2/3", 0.3795]], "relaxed_in": "r²SCAN", "starting_structure": "a measured one from the Crystallography Open Database"}, "ground_state": {"method": "r²SCAN", "program": "our DFT code", "energy_above_hull_meV_per_atom": 0, "magnetic_order": "none"}, "notes_on_the_results": {"notes": ["The supercell has 72 atoms, and its images lie 9.7 Å apart. In that cell, at one mean-value k-point, away from Γ, VASP relaxed two starting distortions with PBEsol, in which none bound the hole, and then the likeliest of them with r²SCAN. In r²SCAN, at that k-point, the undistorted cell's highest filled orbital is 63% on O and 37% on Zn, counting only what lies within spheres about the atoms.", "No self-trapped hole was found. From the likeliest starting structure it spread too far to count as localised in both functionals, even when the forces that it exerts on the atoms were artificially increased. So the trapping energy is given as 0. A large polaron, wider than the cell, isn't ruled out."]}, "run_times": {"this_property": ["Our DFT code, r²SCAN single point (4 atoms, 245 k-points): 4 s on 4 vCPUs (Intel Xeon Platinum 8488C).", "Our DFT code, r²SCAN DFPT Γ-point phonons, permittivity and Born charges with their ground state (4 atoms, 600 k-points, 600-point k-mesh for the density and further k-points of its own for the field's response): 44 s on 4 vCPUs (Intel Xeon).", "pydefect, finite-size charge corrections: 4 s on 4 vCPUs (Intel Xeon)."]}}